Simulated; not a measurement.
{"title": "Diffusion of Os through Mo₃Si, by Mo vacancies", "series": ["Guests in Mo₃Si, on the Mo site", "Os in silicides, on a metal's site"], "method": "Plane-wave PAW DFT in our DFT code, in a neutral periodic cell of the ideal crystal, of fixed size, at 0 K, with no zero-point energy or spin–orbit coupling. The learned potential PET-MAD-S 1.6 proposed starting structures, and gives none of the values. r²SCAN relaxed them with quicker settings: a 2×2×2 k-mesh, a smearing of 0.2 eV, coarser grids, larger cores for a host's late metals, and plane waves that fade out around 390 eV. r²SCAN's energies are single points at those structures, on a 5×5×5 mesh (interpolated from a coarser one) with that cutoff at 570 eV and a search for lower electronic and magnetic states, and are extrapolated from a smearing of 0.1 eV to none. PBEsol, RPBE and optB86b-vdW gave single points on the coarse mesh, with spin only where r²SCAN has moments and with those structures stretched to each one's own lattice, and take r²SCAN's correction for the mesh.", "search": "The potential found 8 forms and tried 53 paths between them. r²SCAN then made 9 relaxations, screened the saddles that could matter by single points, and made 4 climbing-image elastic bands, from bent starts. No saddle's vibrations were calculated. The search allows one vacancy, within 4.6 Å of the guest, and at most one host atom on a wrong site, so it leaves out clusters of vacancies. This is diffusion through the perfect lattice, while in a real film grain boundaries are often much faster.", "definitions": "The migration barrier is the highest saddle of the lowest path found on which the guest can travel without end, over the defect's lowest form. The pair has to travel as a whole, so the vacancy must also get round the guest, or leave it and come back. A binding energy is positive where the two attract. The activation energies are the highest saddle over the lone guest on its site, with and without the cost of making the vacancy, and hold at low temperature while few guests are paired. But where a vacancy costs less than the binding energy, most guests on these sites are paired in equilibrium, so the one with equilibrium vacancies counts from the pair, and equals the migration barrier. Clusters aren't allowed for. A guest that prefers another sort of site has to pay that difference too. A removed host atom goes to a reservoir at either of two limits. Each is where the host meets that pure element (body-centred cubic Mo; diamond-cubic Si) or, if that comes first, where the other element's vacancies cost nothing. Each method has its own limits, which are named as in r²SCAN. These are outer bounds, which ignore antisites, the host's other compounds and any that the guest would form. A relaxation volume is by how much the defect would swell a free crystal, and directions are on the conventional cell's three axes.", "known_errors": "Against measurements, the main method's activation energies with equilibrium vacancies, taken at a pure element's chemical potential or midway between the two and not at these records' narrower limits, were 51% off on average (2.25 eV, and at worst 101% too high, for Mo in MoSi₂) for 10 cases in TiC, ZrC, NbC, NiAl, MoSi₂, TiSi₂, CoSi₂ and TiN, and 9 were too high. That misses our mark for the values. The other functionals erred alike. The cell's size and the search's limits explain a part. The rest, which wasn't tested, is probably that real samples are off stoichiometry, and diffuse by clusters of defects or along boundaries. So diffusion in a real film may be many decades faster. The barrier wasn't checked apart from the other terms. In tests, a final mesh 1.6 times as dense moved 9 barriers by 0.01 eV on average (0.4% of their size, and 0.03 eV at most), and 21 vacancies' formation energies by 0.03 eV on average (1.4% of their size, and 0.13 eV at most). Cells of twice the size moved 14 barriers by 0.09 eV on average (3.0% of their size, and 0.39 eV at most), and 12 vacancies' formation energies by 0.07 eV on average (2.3% of their size, and 0.29 eV at most). VASP in our DFT code's place moved 7 barriers by 0.01 eV on average (0.3% of their size, and 0.02 eV at most), and 4 vacancies' formation energies by 0.01 eV on average (0.3% of their size, and 0.02 eV at most). The search can miss a lower path or form. Of 53 routes that a test searched again, twice as hard and with other potentials, 4 ended with a saddle or a resting form over 0.1 eV lower, and 2 with one that much higher, by up to 23% of the barrier. Binding energies are less sure in proportion. The denser mesh moved 7 of them by 0.03 eV on average (9% of their size, and 0.06 eV at most), and the larger cells moved 10 by 0.04 eV (10%, and 0.14 eV at most).", "doubts": ["Some of these results are doubtful; see the notes after them."], "host": {"name": "Mo₃Si", "structure": "Cr₃Si type (A15)", "space_group": "Pm-3n (223)", "r²SCAN lattice constants, Å": [4.884, 4.884, 4.884], "r²SCAN bulk modulus, GPa": 264, "supercell": "128 sites, at least 13.81 Å from their images", "formation energy, eV per atom": {"r²SCAN": -0.33, "PBEsol": -0.37, "RPBE": -0.31, "optB86b-vdW": -0.31}, "r²SCAN mean Bader charges, e": {"Mo": 0.2, "Si": -0.62}, "r²SCAN chemical potentials, in eV from the pure elements'": {"Mo-rich": {"Mo": 0.0, "Si": -1.32}, "Si-rich": {"Mo": -0.44, "Si": 0.0}}}, "values": {"migration barrier, eV": {"r²SCAN": 3.07, "PBEsol": 3.02, "RPBE": 2.77, "optB86b-vdW": 2.86}, "vacancy's formation energy, eV": {"against pure Mo": {"r²SCAN": 2.22, "PBEsol": 2.33, "RPBE": 2.03, "optB86b-vdW": 2.16}, "Mo-rich": {"r²SCAN": 2.22, "PBEsol": 2.33, "RPBE": 2.03, "optB86b-vdW": 2.16}, "Si-rich": {"r²SCAN": 1.78, "PBEsol": 1.83, "RPBE": 1.62, "optB86b-vdW": 1.75}}, "activation energy with equilibrium vacancies, eV": {"Mo-rich": {"r²SCAN": 4.83, "PBEsol": 4.88, "RPBE": 4.36, "optB86b-vdW": 4.55}, "Si-rich": {"r²SCAN": 4.38, "PBEsol": 4.38, "RPBE": 3.95, "optB86b-vdW": 4.15}}, "binding energy of the lowest pair, eV": {"r²SCAN": 0.46, "PBEsol": 0.47, "RPBE": 0.43, "optB86b-vdW": 0.47}, "activation energy at a fixed concentration of vacancies, eV": {"r²SCAN": 2.61, "PBEsol": 2.55, "RPBE": 2.33, "optB86b-vdW": 2.39}, "r²SCAN binding energy of a pair 4.57 Å apart, partly with the quicker settings, eV": 0.13, "the path's highest hop that moves the guest": {"in which": "the guest moves 3.02 Å", "its top over the lowest pair, eV": {"r²SCAN": 2.61, "PBEsol": 2.6, "RPBE": 2.34, "optB86b-vdW": 2.42}}, "directions": "That barrier is for travel in all three dimensions.", "agreement": "r²SCAN, PBEsol, RPBE and optB86b-vdW put the migration barrier from 2.77 to 3.07 eV, a spread of 10% of r²SCAN's value."}, "rates": {"about": "Each is log₁₀ of a rate in s⁻¹, as ν exp(−E/kT) with that functional's energy. ν is 4.1 THz, the frequency in a sine-shaped well of the limiting hop's r²SCAN height, length and mass. That leaves out the entropy and the number of equivalent hops, which can add two or more decades, and an error of 0.1 eV is 0.75 decades at 400 °C.", "one pair's passages over the highest saddle": {"100 °C": {"r²SCAN": -28.8, "PBEsol": -28.2, "RPBE": -24.8, "optB86b-vdW": -26.0}, "400 °C": {"r²SCAN": -10.3, "PBEsol": -10.0, "RPBE": -8.1, "optB86b-vdW": -8.8}, "800 °C": {"r²SCAN": -1.8, "PBEsol": -1.6, "RPBE": -0.4, "optB86b-vdW": -0.8}}}, "the lowest form, in r²SCAN": {"form": "The guest is on a site of Mo, 0.21 Å from its centre. Empty site: Mo (2.2 Å from the guest).", "guest's nearest atoms' distances, Å": {"Mo": [2.53, 2.9, 2.9, 2.9, 2.9, 3.07, 3.07, 3.07, 3.07], "Si": [2.57, 2.57, 2.82, 2.82]}, "guest's Bader charge, e": -0.82, "guest's Bader volume, Å³": 19.8, "guest's moment, μB": 0.0, "relaxation volume, Å³": -7.9, "atoms around the guest (x y z from it, Å)": "Mo 2.53 0.00 0.00; Si -1.06 0.00 2.34; Si -1.06 0.00 -2.34; Si 1.42 -2.44 0.00; Si 1.42 2.44 0.00; Mo -1.00 -2.44 -1.21; Mo -1.00 2.44 -1.21; Mo -1.01 2.44 1.21; Mo -1.00 -2.44 1.22; Mo 1.41 1.22 -2.44; Mo 1.41 1.22 2.44; Mo 1.41 -1.22 -2.44; Mo 1.41 -1.22 2.44"}, "the highest saddle, in r²SCAN": {"on a hop in which": "an atom of Mo moves 2.98 Å", "that atom's nearest atoms' distances, Å": {"Si": [2.44, 2.44], "Mo": [2.48, 2.48, 2.92, 2.93], "Os": [2.61]}, "guest's nearest atoms' distances, Å": {"Mo": [2.47, 2.47, 2.61, 2.77, 2.77, 2.92, 2.92, 2.95, 2.95], "Si": [2.55, 2.55, 3.13, 3.13]}, "guest's Bader charge, e": -1.12, "guest's Bader volume, Å³": 17.9, "guest's moment, μB": 0.0, "relaxation volume, Å³": -3.1, "atoms around the guest (x y z from it, Å)": "Mo -2.44 0.25 0.27; Mo 2.44 0.27 0.24; Si 1.23 -2.21 0.25; Si -1.23 0.26 -2.21; Mo 0.01 1.85 1.84; Mo -1.25 -2.26 -1.01; Mo 1.25 -1.01 -2.26; Mo -1.24 -2.22 1.44; Mo 1.24 1.44 -2.22; Mo -1.16 2.62 -0.72; Mo 1.17 -0.72 2.61; Si -1.37 0.08 2.81; Si 1.38 2.81 0.07"}, "path": {"about": "Energies here are r²SCAN's with the quicker settings, over form A, which is the lowest with the final ones. These hops can be repeated without end, and each round advances the guest by 2.44 Å along [0 1 0] on average.", "forms": {"A": {"energy, eV": 0.0, "form": "The guest is on a site of Mo, 0.21 Å from its centre. Empty site: Mo (2.2 Å from the guest)."}, "B": {"energy, eV": 0.05, "form": "The guest is on a site of Mo, 0.02 Å from its centre. Empty site: Mo (3.0 Å from the guest)."}}, "hops": [{"from": "B", "to": "B", "in which": "an atom of Mo moves 2.98 Å", "top, eV": 2.96}, {"from": "B", "to": "B", "in which": "the guest moves 3.02 Å", "top, eV": 2.52}, {"from": "B", "to": "B", "in which": "an atom of Mo moves 2.98 Å", "top, eV": 2.96}, {"from": "B", "to": "B", "in which": "an atom of Mo moves 2.01 Å", "top, eV": 1.37}]}, "notes_on_the_results": {"doubts": ["A host atom's hop limits the path, and atoms can take wrong sites well under its top. Cycles with two host atoms on wrong sites weren't tried, so the barrier is an upper bound."]}, "run_times": ["r²SCAN relaxation of the perfect supercell, in our DFT code (128 atoms): 153 s on 16 vCPUs (Intel Xeon).", "r²SCAN single points at the full cutoff, on the fine mesh with a search for lower electronic states, and on the coarse mesh, in our DFT code, 8 runs (127 to 128 atoms): 49 to 55 s each on one H100.", "single points in PBEsol, RPBE, optB86b-vdW, in our DFT code, 4 runs (127 to 128 atoms): 15 to 65 s each on one H100.", "relaxations of a reference crystal or molecule in each functional, in our DFT code, 8 runs (1 to 8 atoms): 11 to 32 s each on 8 vCPUs (AMD EPYC, AMD EPYC 9755, Intel Xeon).", "a search for forms and paths with the learned potential PET-MAD-S 1.6, which only proposes structures (127 atoms): 1,000 s on 8 vCPUs (AMD EPYC).", "a stretch of the search for the lowest path, which is many r²SCAN relaxations and elastic bands, in our DFT code (127 atoms): 123 s on one H100.", "a search for single sites' forms with the learned potential PET-MAD-S 1.6, which only proposes structures, 2 runs (127 to 128 atoms): 107 to 691 s each on 4 vCPUs (AMD EPYC).", "r²SCAN relaxations of one site, in our DFT code, 2 runs (127 to 128 atoms): 131 to 374 s each on 8 vCPUs (AMD EPYC, AMD EPYC 9755)."]}